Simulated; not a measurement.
{"formula": "Ba2CePaSb4", "space_group": "P2/m", "property": "Mössbauer parameters", "of": {"nucleus": "121Sb"}, "method": {"name": "r²SCAN+rVV10", "program": "dft", "known_error": "In our tests its isomer shifts missed 16 measured ones by 0.5 mm/s on average, and its quadrupole couplings missed 83 measured ones of various elements, three of them Sb's, by 10% in the median."}, "notes": ["The parameters are for atoms at rest. Velocities are for the γ ray of 37.13 keV. The coupling is eQVzz, for the ground level's tabulated quadrupole moment Q of −543 mb (Stone, IAEA, INDC(NDS)-0833, 2021). A site's number counts its element's sites in the structure's order.", "The hyperfine field rests on the calculated magnetic order, leaves out its orbital and dipolar parts, and isn't given as a value. At Sb in Pd₂MnSb it was 15% too large (Phys. Rev. C 13, OSTI 7362589).", "The isomer shift is against InSb, from the density at the nucleus by a straight line that is fitted to the measured shifts of 16 sites. In our tests that line put InSb itself at +0.47 mm/s, and not at zero. How well it ranks similar crystals hasn't been tested.", "Spin–orbit coupling is left out, which can move the gradients at and beside Ce, Pa and Sb. In our tests it moved some heavy elements' by next to nothing, and Bi's in Bi₂Se₃ by over half.", "The gradients are those of the magnetic state, whose order, uneven filling of the orbitals or slight distortion can give a site a gradient or an asymmetry that the structure's symmetry forbids.", "The remaining notes are on the crystal's structure and ground state.", "Few compounds of Pa have been made, so a missing competing phase is likelier than usual.", "r²SCAN leaves the 4f electron of trivalent Ce at the Fermi level, which can make an insulator a metal. A partly filled 4f shell has several states in r²SCAN, and a calculation can end in one that is up to 0.1 eV per atom above the lowest.", "The ground state's two gaps alone don't show whether spin–orbit coupling has inverted the bands.", "r²SCAN+rVV10 can choose the wrong magnetic order, or give one to a crystal that really has none."], "caution": "The crystal's structure or ground state is in some doubt; see the notes after the results.", "values": {"sites": {"Sb1": {"isomer_shift_mm_per_s": 0.85, "quadrupole_coupling_mm_per_s": -0.76, "Vzz_1e21_V_per_m2": 1.74, "asymmetry": 0.42, "Vzz_axis": "at 73° to its shortest bond (to Pa)", "contact_hyperfine_field_T": null}, "Sb2": {"isomer_shift_mm_per_s": 0.88, "quadrupole_coupling_mm_per_s": -0.71, "Vzz_1e21_V_per_m2": 1.61, "asymmetry": 0.09, "Vzz_axis": "at 50° to its shortest bond (to Pa)", "contact_hyperfine_field_T": null}}, "mean_isomer_shift_mm_per_s": 0.87}, "structure": {"cell": {"a": 8.028, "b": 4.65, "c": 8.313, "beta": 108.75}, "sites": [["Ba", "1a", 0, 0, 0], ["Ba", "1e", 0.5, 0.5, 0], ["Ce", "1f", 0, 0.5, 0.5], ["Pa", "1g", 0.5, 0, 0.5], ["Sb", "2m", 0.2527, 0, 0.7141], ["Sb", "2n", 0.2756, 0.5, 0.2906]], "relaxed_in": "r²SCAN+rVV10", "starting_structure": "a calculated one from the Alexandria database"}, "ground_state": {"method": "r²SCAN+rVV10", "program": "dft", "energy_above_hull_meV_per_atom": 3, "magnetic_order": "antiferromagnetic", "kind_of_order_is_decided_in_this_method": false}, "notes_on_the_results": {"notes": ["At Sb1 the calculation gives a contact hyperfine field of zero.", "At Sb2 the calculation gives a contact hyperfine field of size 0.7 T.", "The remaining notes are on the crystal's structure and ground state.", "The magnetic order is undecided, since the lowest states are too close to rank with confidence.", "In our tests on intermetallic compounds and pnictides of trivalent Ce, HSE06 closed so narrow a gap in about half, and widened it in most others. So the gap in r²SCAN+rVV10 can be too wide as well as too narrow, and the crystal may be a metal."]}, "run_times": {"this_property": ["r²SCAN+rVV10 single point with electric field gradients, 4 runs (16 atoms, spin-polarised): from 4.4 min (160 k-points) to 17 min (350 k-points) on 16 vCPUs (Intel Xeon), summing to 37 min.", "r²SCAN+rVV10 single point (16 atoms, 160 k-points, spin-polarised): 4.0 min on 16 vCPUs (Intel Xeon).", "Together these used 11 vCPU-hours."]}}